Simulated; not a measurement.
{"material": "C2/m CoGe(110) on I4/mcm CuAl₂(110)", "family": "joints between two conductors", "design": {"substrate": "CuAl2", "film": "CoGe", "fit": 1}, "method": "One abrupt interface between two stoichiometric slabs in vacuum, at 0 K, with the film strained to the substrate. Indices are on the axes of each space group's standard setting. Each crystal was relaxed beforehand in r²SCAN+rVV10 in VASP. The learned potential PET-MAD ranked its faces and endings, and with D3 chose the arrangement, and but for magnetic metals and some other magnets set the film's thinning and inner displacements and each slab's far face, which DFT holds as they are. r²SCAN+rVV10 in our DFT code (PAW, 480 eV, dipole correction) relaxed up to 6 Å on each side of the interface, and the same atoms of each slab alone, for up to three pairs of endings. The values are those of the pair with the highest work of separation less the cost of its two cuts, which is the potential's less what the bare slabs gain in DFT.", "check_against_measurements": {"summary": "The works were compared with published values for 30 pairs. The 6 pairs of solid elements, whose values rest on estimated surface energies, were 0.27 J/m² off (root mean square), but the 24 of a metal on a carbide, nitride or boride, mostly measured as liquid drops and then raised by 28% (the median by which the solid metals' calculated surface energies exceed their liquids' measured surface tensions), were 1.3 J/m² too high on average, and their differences hardly beat predicting none (1.15 against 1.26 J/m²). The work functions of 41 faces, nearly all of elements, were 0.31 eV off, and 0.11 eV too low on average. Works between other compounds, and the distance, are unchecked. About a fifth of the library was added after this comparison: most of its magnets, ordered alloys and semimetals, every crystal of over 24 atoms, and those with Pr, Nd or a noble gas.", "properties": {"work of separation": {"bar": "missed, with an error in a change of 1.18 J/m², against a bar of 0.45 and 1.44 for predicting no change", "least_change_taken_as_resolved": "1.45 J/m²"}, "contact potential": {"bar": "missed, with an error in a change of 0.41 eV, against a bar of 0.30 and 0.82 for predicting no change", "least_change_taken_as_resolved": "0.45 eV"}}}, "warnings": ["Nothing tests how far the two crystals would react in time, or whether this interface could be grown. Other faces, endings or oxygen contents can give very different values."], "caution": "Some of these results are doubtful; see the notes after them.", "substrate": {"formula": "CuAl2", "space_group": "I4/mcm", "lattice_lengths_A": [5.99, 5.99, 4.791], "face": "(110)", "cells_in_the_ending": 1, "outer_planes_before_relaxing": "Al₂, Al at 1.3 Å, Cu₂ at 2.1 Å, Al at 2.9 Å", "on_the_relaxed_bare_face": "each element's outermost atom lies at a depth of 0.0 Å for Al and 2.1 Å for Cu", "bare_work_function_eV": 4.51}, "film": {"formula": "CoGe", "space_group": "C2/m", "lattice_lengths_A": [11.555, 3.704, 4.861], "face": "(110)", "cells_in_the_ending": 1, "outer_planes_before_relaxing": "CoGe, Co₂ at 0.7 Å, CoGe at 1.4 Å, Ge at 2.2 Å", "on_the_relaxed_bare_face": "each element's outermost atom lies at a depth of 0.0 Å for Ge and 0.1 Å for Co", "note": "The lattice lengths are the unstrained crystal's, and the bare levels the strained film's.", "bare_work_function_eV": 4.88}, "fit": "2 cells of CoGe(110) on 3 of CuAl₂(110), with [001] along [1-1-1], in 60.9 Å² and 118 atoms; the film is strained by +4.7% and −0.2% in the plane and −1.1% along its normal", "values": {"work_of_separation_J_per_m2": 3.44, "shortest_distance_across_A": 2.26, "contact_potential_eV": 0.37}, "standard_errors": {}, "definitions": {"work_of_separation_J_per_m2": "The energy to part the interface into two relaxed slabs, with the film still strained.", "shortest_distance_across_A": "The shortest distance between an atom of the substrate and one of the film.", "contact_potential_eV": "The film's work function less the substrate's, on the bare faces that join."}, "search": ["the learned potential PET-MAD, with D3's dispersion, relaxed 48 placings of 6 pairs of endings, and has a work of separation of 3.68 J/m² for this one", "CuAl₂ ends, before relaxing and in one cell of its face, in Al₂, Al at 1.3 Å, Cu₂ at 2.1 Å, Al at 2.9 Å", "CoGe ends, before relaxing and in one cell of its face, in CoGe, Co₂ at 0.7 Å, CoGe at 1.4 Å, Ge at 2.2 Å"], "other_endings": ["in the same DFT with CuAl₂ ending in Al, Cu₂ at 0.8 Å, Al at 1.5 Å, Al₂ at 2.9 Å, which ranks 0.54 J/m² behind: contact potential +0.41 eV and work of separation 2.90 J/m², with a bare work function of 4.47 eV for CuAl₂ and Co–Al nearest across (its joined cell's furthest atom, of Al, moved 0.60 Å)", "in the same DFT with CoGe ending in Ge, CoGe at 0.8 Å, Co₂ at 1.5 Å, CoGe at 2.2 Å, which ranks 0.55 J/m² behind: contact potential +0.41 eV and work of separation 2.85 J/m², with a bare work function of 4.92 eV for CoGe and Co–Al nearest across (its joined cell's furthest atom, of Ge, moved 2.41 Å; less sure, for a rearranged joined cell)"], "bonding": "shortest distance across 2.26 Å (Co–Al, the film's atom first); contacts within 1.17 times their covalent radii and 0.7 Å of both atoms' shortest: Co–Al 36.1 per nm² at 2.26–2.88 Å, Ge–Al 6.6 per nm² at 2.48–2.81 Å, Co–Cu 1.6 per nm² at 2.85 Å", "structure": {"cell_A": [[-2.396, 4.236, 0.0], [-11.978, -4.236, 0.0], [0.0, 0.0, 38.4]], "symbols": "Al Cu Cu Al Al Al Al Cu Cu Al Al Al Al Cu Cu Al Al Al Al Cu Cu Al Al Al Al Cu Cu Al Al Al Al Cu Cu Al Al Al Al Cu Cu Al Al Al Al Cu Cu Al Al Al Al Cu Cu Al Al Al Ge Ge Co Ge Co Co Ge Co Ge Ge Co Ge Co Co Ge Co Ge Ge Co Ge Co Co Ge Co Ge Ge Co Ge Co Co Ge Co Ge Ge Co Ge Co Co Ge Co Ge Ge Co Ge Co Co Ge Co Ge Ge Co Ge Co Co Ge Co Ge Ge Co Ge Co Co Ge Co", "substrate_atoms": 54, "positions_from_the_learned_potential_A": [[-4.79, 2.12, 6.58], [-3.59, 0.0, 7.02], [-1.2, 0.0, 7.01], [-7.19, 2.12, 7.73], [-2.4, -0.75, 9.12], [-4.79, 0.75, 9.12], [-7.19, 2.12, 10.45], [-1.2, -0.0, 11.21], [-3.59, 0.0, 11.21], [-4.79, 2.12, 11.97], [-4.78, -0.65, 13.26], [-7.19, 0.76, 13.26], [-4.39, 2.0, 14.47], [-3.48, 0.13, 16.04], [-1.15, -0.14, 15.48], [-7.11, 2.24, 15.47], [-4.92, 2.1, 16.95], [-4.9, -0.71, 17.96], [-11.98, -2.11, 6.58], [-13.18, 0.0, 7.02], [-10.78, 0.0, 7.01], [-2.4, 2.12, 7.73], [-11.98, -0.75, 9.12], [-11.98, -3.48, 9.12], [-2.4, 2.12, 10.45], [-10.78, -0.0, 11.21], [-13.18, 0.0, 11.21], [-11.98, -2.12, 11.97], [-2.29, 3.41, 13.35], [-2.28, 0.64, 13.38], [-12.01, -2.19, 14.76], [-13.1, -0.07, 15.52], [-10.73, 0.11, 15.68], [-2.17, 2.12, 16.96], [-11.87, -0.85, 17.77], [-11.81, -3.54, 17.48], [-7.19, -2.11, 6.58], [-8.39, 0.0, 7.02], [-5.99, 0.0, 7.01], [-9.58, -2.12, 7.73], [-7.19, -0.75, 9.12], [-9.58, 0.75, 9.12], [-9.58, -2.12, 10.45], [-5.99, -0.0, 11.21], [-8.38, 0.0, 11.21], [-7.19, -2.12, 11.97], [-9.65, -0.75, 13.39], [-11.99, 0.78, 13.38], [-7.35, -2.06, 14.53], [-8.39, 0.07, 15.4], [-5.9, 0.1, 15.43], [-9.64, -2.06, 16.31], [-7.22, 0.56, 17.48], [-7.0, -2.23, 17.14], [-9.08, -3.08, 31.82], [-11.99, -2.38, 31.23], [-7.49, -2.13, 30.36], [-8.87, -0.14, 30.21], [-11.3, -0.13, 29.89], [-10.08, -2.19, 29.85], [-13.69, 0.04, 29.13], [-12.62, -2.12, 28.99], [-8.38, -2.7, 28.29], [-10.83, -1.25, 27.82], [-6.57, -1.74, 27.01], [-7.86, 0.32, 26.9], [-10.3, 0.42, 26.31], [-9.1, -1.7, 26.31], [-12.74, 0.53, 25.67], [-11.64, -1.65, 25.63], [-7.31, -2.08, 24.81], [-9.84, -0.75, 24.32], [-11.52, -3.3, 23.47], [-12.84, -1.27, 23.51], [-9.29, 0.95, 22.83], [-8.09, -1.14, 22.8], [-9.35, -3.12, 22.29], [-10.63, -1.09, 22.13], [-0.36, 0.55, 21.28], [-8.92, -0.28, 20.72], [-10.58, -2.76, 19.93], [-12.09, -0.82, 20.36], [-2.27, 3.56, 19.35], [-1.09, 1.53, 19.21], [-8.43, -2.74, 19.1], [-9.48, -0.41, 18.15], [-3.09, -0.96, 31.82], [-6.0, -0.27, 31.23], [-1.5, -0.01, 30.36], [-2.88, 1.98, 30.21], [-5.31, 1.99, 29.89], [-4.09, -0.07, 29.85], [-7.7, 2.16, 29.13], [-6.63, 0.0, 28.99], [-2.39, -0.58, 28.29], [-4.84, 0.87, 27.82], [-0.58, 0.38, 27.01], [-1.87, 2.43, 26.9], [-4.31, 2.54, 26.31], [-3.11, 0.42, 26.31], [-6.75, 2.64, 25.67], [-5.65, 0.46, 25.63], [-1.32, 0.04, 24.81], [-3.85, 1.37, 24.32], [-5.55, -1.2, 23.5], [-6.84, 0.85, 23.46], [-3.28, 3.09, 22.85], [-2.07, 0.96, 22.85], [-3.31, -1.06, 22.29], [-4.62, 1.0, 22.18], [-6.32, -1.61, 21.34], [-2.84, 1.89, 20.88], [-4.49, -0.72, 20.24], [-5.89, 1.26, 20.09], [-8.19, 1.48, 19.35], [-7.09, -0.79, 19.29], [-2.29, -0.55, 19.1], [-3.69, 1.4, 18.78]], "relaxed_positions_A": [[-4.79, 2.12, 6.58], [-3.59, 0.0, 7.02], [-1.2, 0.0, 7.01], [-7.19, 2.12, 7.73], [-2.4, -0.75, 9.12], [-4.79, 0.75, 9.12], [-7.19, 2.12, 10.45], [-1.2, 0.0, 11.21], [-3.59, 0.0, 11.21], [-4.79, 2.12, 11.97], [-4.78, -0.67, 13.25], [-7.2, 0.74, 13.26], [-4.43, 2.03, 14.47], [-3.48, 0.11, 15.91], [-1.14, -0.14, 15.51], [-7.11, 2.21, 15.49], [-4.91, 2.12, 16.97], [-4.86, -0.68, 17.97], [-11.98, -2.11, 6.58], [-13.18, 0.0, 7.02], [-10.78, 0.0, 7.01], [-2.4, 2.12, 7.73], [-11.98, -0.75, 9.12], [-11.98, -3.48, 9.12], [-2.4, 2.12, 10.45], [-10.78, 0.0, 11.21], [-13.18, 0.0, 11.21], [-11.98, -2.12, 11.97], [-2.3, 3.43, 13.36], [-2.29, 0.67, 13.39], [-12.0, -2.18, 14.82], [-13.1, -0.07, 15.54], [-10.74, 0.09, 15.73], [-2.18, 2.1, 16.96], [-11.87, -0.85, 17.81], [-11.83, -3.55, 17.51], [-7.19, -2.11, 6.58], [-8.39, 0.0, 7.02], [-5.99, 0.0, 7.01], [-9.58, -2.12, 7.73], [-7.19, -0.75, 9.12], [-9.58, 0.75, 9.12], [-9.58, -2.12, 10.45], [-5.99, 0.0, 11.21], [-8.38, 0.0, 11.21], [-7.19, -2.12, 11.97], [-9.64, -0.75, 13.38], [-12.01, 0.75, 13.38], [-7.37, -2.09, 14.53], [-8.41, 0.04, 15.44], [-5.92, 0.06, 15.45], [-9.65, -2.08, 16.42], [-7.22, 0.55, 17.51], [-6.96, -2.22, 17.16], [-9.08, -3.09, 31.87], [-11.98, -2.39, 31.28], [-7.48, -2.13, 30.41], [-8.86, -0.14, 30.26], [-11.3, -0.14, 29.94], [-10.07, -2.19, 29.9], [-13.68, 0.04, 29.18], [-12.61, -2.12, 29.03], [-8.37, -2.7, 28.34], [-10.82, -1.26, 27.86], [-6.57, -1.75, 27.06], [-7.86, 0.31, 26.95], [-10.29, 0.41, 26.36], [-9.1, -1.71, 26.36], [-12.73, 0.52, 25.72], [-11.63, -1.66, 25.67], [-7.3, -2.09, 24.86], [-9.84, -0.76, 24.37], [-11.5, -3.3, 23.53], [-12.85, -1.29, 23.58], [-9.27, 0.93, 22.87], [-8.09, -1.15, 22.84], [-9.31, -3.15, 22.48], [-10.63, -1.13, 22.13], [-0.26, 0.66, 21.32], [-8.91, -0.29, 20.74], [-10.64, -2.61, 19.63], [-12.08, -0.76, 20.38], [-2.26, 3.6, 19.43], [-1.14, 1.54, 19.24], [-8.41, -2.72, 19.11], [-9.46, -0.41, 18.23], [-3.09, -0.97, 31.87], [-5.99, -0.27, 31.28], [-1.49, -0.02, 30.41], [-2.87, 1.98, 30.26], [-5.31, 1.98, 29.94], [-4.08, -0.07, 29.9], [-7.69, 2.15, 29.18], [-6.62, -0.0, 29.03], [-2.38, -0.58, 28.34], [-4.83, 0.86, 27.86], [-0.58, 0.37, 27.06], [-1.87, 2.43, 26.95], [-4.3, 2.53, 26.36], [-3.11, 0.41, 26.36], [-6.74, 2.64, 25.72], [-5.64, 0.46, 25.67], [-1.31, 0.03, 24.86], [-3.85, 1.36, 24.37], [-5.55, -1.2, 23.54], [-6.83, 0.85, 23.51], [-3.26, 3.1, 22.88], [-2.06, 0.96, 22.88], [-3.3, -1.05, 22.32], [-4.61, 1.01, 22.23], [-6.31, -1.62, 21.38], [-2.84, 1.9, 20.92], [-4.49, -0.71, 20.27], [-5.87, 1.28, 20.11], [-8.19, 1.49, 19.37], [-7.06, -0.77, 19.33], [-2.31, -0.54, 19.15], [-3.7, 1.44, 18.82]], "largest_force_eV_per_A": 0.058}, "notes_on_the_results": {"warnings": ["The joined cell has rearranged, moving an atom of Al in CuAl₂ by 1.5 Å, and another search could end elsewhere."]}, "run_times": ["structure search with the learned potential PET-MAD and D3 (118 atoms): 284 s on 16 vCPUs (AMD EPYC).", "r²SCAN+rVV10 relaxation of a slab in our DFT code, 7 runs (54 to 118 atoms): 99 to 978 s each on 16 vCPUs (AMD EPYC, Intel Xeon).", "r²SCAN+rVV10 single point of a slab in our DFT code, 7 runs (54 to 118 atoms): 70 to 960 s each on 16 vCPUs (Intel Xeon)."]}